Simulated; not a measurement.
{"formula": "BiRhS", "space_group": "P2_13", "property": "point defect", "of": {"defect": "Rh vacancy"}, "method": {"name": "r²SCAN supercell at one k-point, searched from several starting structures in PBEsol, corrected for its size, and set against HSE06's band edges", "program": "VASP 6.6.1, with our DFT code for the band edges and the permittivity, and pydefect 0.10.1 for the correction", "known_error": "This sort of defect wasn't checked systematically, but donors' levels deeper than 0.1 eV were 0.4 eV from measured ones on average, and anion vacancies' 0.6 eV; formation energies were 0.5 eV off for Schottky and Frenkel pairs, nearly all in halides, and a like calculation of neutral oxygen vacancies was 0.8 eV off."}, "notes": ["Two or more of the vacancy's holes can bond the anions around it in many ways, and the search began from few of those. In our tests on cations' vacancies a wider one lowered some states by over 1 eV, and changed the stable charges of 25 of 38, mostly by adding a positive one low in the gap. So at the charges that hold that many holes the energy may be too high, and a stable charge or a level may be missing or wrong.", "The remaining notes are on the crystal's structure and ground state.", "Without spin–orbit coupling, the gap in r²SCAN of a compound of Pb, Bi or Po can be far wider than the real one, as it is in PbTe and Bi₂Te₃.", "With spin–orbit coupling a gap in r²SCAN is usually too narrow, so it needn't be nearer the real one than the gap without."], "caution": "Some of these results are doubtful; see the notes after them.", "values": {"host_band_gap_eV": 0.94, "stable_charges": [1, -1, -2, -3], "further_charges_may_be_stable": true, "transition_levels": [{"charges": "+1/-1", "above_valence_band_eV": 0.18, "below_conduction_band_eV": 0.76}, {"charges": "-1/-2", "above_valence_band_eV": 0.58, "below_conduction_band_eV": 0.36}, {"charges": "-2/-3", "above_valence_band_eV": 0.72, "below_conduction_band_eV": 0.22}], "formation_energy_with_fermi_level_at_valence_band_top_eV": {"+1": 1.92, "0": 2.11, "-1": 2.28, "-2": 2.86, "-3": 3.58}, "formation_energy_with_fermi_level_in_mid_gap_eV": 1.81, "growth_for_these_energies": {"favours_the_defect": "most", "chemical_potentials_from_elements_at_0_K_eV": {"Rh": -0.78}, "in_equilibrium_with": ["elemental Bi", "solid Bi₂S₃ from the Materials Project"]}, "opposite_growth": {"chemical_potentials_from_elements_at_0_K_eV": {"Rh": -0.07}, "in_equilibrium_with": ["solid RhBi from the Materials Project", "solid Rh₁₇S₁₅ from the Materials Project"], "adds_to_formation_energy_eV": 0.71}, "unpaired_electrons": {"+1": 2, "-1": 0, "-2": 1, "-3": 0}, "capture_of_a_carrier": {"charge_before": -2, "captures": "hole", "zero_phonon_line_eV": 0.58, "relaxation_energy_eV": 0.04, "mean_phonon_energy_meV": null, "huang_rhys_factor": null, "classical_barrier_to_nonradiative_capture_eV": null, "emission_peak_if_radiative_eV": 0.54, "emission_width_at_300_K_eV": 0.1}}, "structure": {"cell": {"a": 6.183}, "sites": [["Bi", "4a", 0.3723, 0.3723, 0.3723], ["Rh", "4a", 0.0205, 0.0205, 0.0205], ["S", "4a", 0.6185, 0.6185, 0.6185]], "relaxed_in": "r²SCAN", "starting_structure": "a calculated one from the Materials Project"}, "ground_state": {"method": "r²SCAN", "program": "our DFT code", "energy_above_hull_meV_per_atom": 0, "magnetic_order": "none"}, "notes_on_the_results": {"notes": ["Charges from +3 to −3 were calculated, in a supercell of 48 atoms whose images lie 10.7 Å apart. There, at one mean-value k-point, away from Γ, VASP relaxed 21 defect structures with PBEsol, and then, with r²SCAN, the best at each charge that the defect held. A relaxation stops, often at its first step in the second functional, once it is predicted to gain under 4 meV more in the first or 8 meV in the second, and that gain is counted. One that runs out of steps may have up to 50 meV left. The size correction (after Kumagai and Oba) uses a static permittivity of 32.", "Aligned by the mean electrostatic potential, HSE06's valence-band top lies 0.30 eV below r²SCAN's, and its conduction-band bottom 0.05 eV above r²SCAN's, whose gap is 0.60 eV with the supercell's settings. These values leave out spin–orbit coupling, which narrows the ground state's gap by 0.14 eV. Unless it is said below, a deep level stays put while those edges move, so its depth changes by that edge's shift.", "The level (+1/−1) takes more than one electron at once, but there the charge 0 lies 0.01 eV higher, so near that a negative U isn't shown. At a charge of +1 the hole has a wide orbital made of the band's own states, so that hole's energy is counted from the valence-band top, and moves with it from r²SCAN to HSE06.", "At a charge of +1, with two unpaired electrons and 39% of the atoms' spin on two Bi, two Rh and one S, its 3 nearest S (at first 2.47 Å away) move about 0.1 Å outwards, and its 3 nearest Bi (at first 2.68 Å away) move about 0.05 Å inwards. At a charge of −1, its 3 nearest S (at first 2.47 Å away) move about 0.1 Å outwards, and its 3 nearest Bi (at first 2.68 Å away) move about 0.1 Å inwards. At a charge of −2, with one unpaired electron and 39% of the atoms' spin on two Bi and one Rh, its 3 nearest S (at first 2.47 Å away) move about 0.1 Å outwards, and its 3 nearest Bi (at first 2.68 Å away) move about 0.15 Å inwards. At a charge of −3, its 3 nearest S (at first 2.47 Å away) move about 0.1 Å outwards, and its 3 nearest Bi (at first 2.68 Å away) move about 0.15 Å inwards.", "At a charge of −2 the defect can capture a hole from the valence-band top, which frees 0.58 eV. The atoms then move, by 1.3 amu^½ Å in mass-weighted distance, and give 0.04 eV to phonons, so the emission peaks at 0.54 eV. They relax too little within the cell for the phonons' energy to be told from noise, but by a classical estimate the band is 0.10 eV wide at half its height at 300 K. As it came, that energy is 21 meV, for a Huang–Rhys factor of 1.8, which is only for information. The two states' parabolas cross 1.9 eV up, which is the classical barrier to capture without light. Any error in HSE06's gap passes into these energies. With so little relaxation the barrier can't be told from noise either. In our tests in GaN, this method's emission peaks were 0.15 to 0.9 eV too low.", "This method has missed carriers that trap themselves on low-spin Co in its oxides, so it may miss one on Rh here, and a level near a band edge may in truth be deeper. That near the conduction-band bottom, and at so high a charge, (−2/−3) may not lie in the gap at all, given the error of the correction for the cell's size.", "These further numbers aren't settled. A state at a charge of +3 isn't counted, since a carrier is too loosely held for this method to be trusted on its energy. If it is counted, then by r²SCAN's own states, at +3, +2, +1, 0, −1, −2 and −3, (+3/+1) lies 0.02 eV above the valence-band top. A carrier in a wide orbital is counted from its band edge there, and moves with it from r²SCAN to HSE06. The energy of so spread a hole depends on the cell. At its one k-point, the perfect crystal's highest filled level lies 0.25 eV below the valence-band top.", "With the Fermi level at the valence-band top, the formation energy is 1.93 eV at a charge of +2. By these runs that charge is never stable, and in a larger cell the defect may not keep it.", "The charge −2 is stable by only 0.07 eV, which is within this method's error, so it may not be stable at all. Each charge's spin was chosen in PBEsol, at a k-point that splits degenerate levels, so a higher one may be the true one."]}, "run_times": {"this_property": ["Our DFT code, HSE06 single point with band energies (12 atoms, 54 k-points, bands at 4 k-points): 71 s on 16 vCPUs (AMD EPYC).", "Our DFT code, HSE06 single point (12 atoms, 54 k-points): 29 s on 16 vCPUs (AMD EPYC).", "Our DFT code, r²SCAN single point with band energies (12 atoms, 5×5×5 k-mesh, bands at 4 k-points): 12 s on 4 vCPUs (AMD EPYC).", "Our DFT code, r²SCAN DFPT Γ-point phonons, permittivity and Born charges with their ground state (12 atoms, 5×5×5 k-mesh, further k-points of its own for the field's response): 50 s on 16 vCPUs (AMD EPYC).", "pydefect, finite-size charge corrections, 26 runs: 2 s each on 4 vCPUs, summing to 52 s.", "Its runs, timed or not, include those on the perfect crystal, and any on an element, but not those behind its hull of competing phases."]}}